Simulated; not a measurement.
{"series": "Films of Ni2AuSn4 (space group R-3m) with diffuse faces", "what_changes": "the face and the current's direction", "about": "These values are gathered from the members' own records, and the series may have further members that aren't given here. A pair of members is compared in the methods that have both. The methods disagree on it if two put it in opposite orders, each by more than any stated margin, and it's otherwise too close to tell if one is within that margin. Signs are counted likewise. A percentage is null where the mean size is within the margin. Agreement between methods doesn't show that they're right.", "quantities": [{"quantity": "the resistivity at 10 nm and 295 K, in µΩ cm", "methods_and_checks": ["Plane-wave PAW DFT, on perfect crystals, each at its functional's own 0 K lattice. Each film or square line is a flawless single crystal at 295 K, with the bulk's bands, and with walls that are assumed to scatter every electron diffusely. Grain boundaries, liners, surface states and confinement are left out, so the narrowest widths only show that model's limit. It's solved in the relaxation-time approximation, in which each state takes the transport time of the nearest patch of the Fermi surface in the bulk's full Boltzmann solution for scattering by phonons. A mean is over 192 evenly spread orientations, as for long grains in series. This model passed its lab check on elemental metals' films. With diffuse faces the main method differed from 16 measured rises in resistivity of thin single-crystal films, of 6 elemental metals and nearly all from one laboratory, by 39% on average (12 too low), where our limit for passing is 50%, and gave about half of the one magnet's. It differed from 12 less certain values by a factor of 1.5 on average. An earlier study of this model missed a stricter limit on more films. Lines are unchecked. No compound has a firm check. The indices count a conventional cell whose a, b and c are 4.24, 4.24 and 26.60 Å."], "members": [{"member": "(0001), with the current along [11-20]", "r²SCAN": 12.8, "PBEsol": 13.5, "RPBE": 16.4, "r²SCAN with spin–orbit coupling": 13.2}, {"member": "(0001), with the current at right angles to [11-20]", "r²SCAN": 12.8, "PBEsol": 13.5, "RPBE": 16.4, "r²SCAN with spin–orbit coupling": 13.2}, {"member": "(10-10), with the current along [-12-10]", "r²SCAN": 14.1, "PBEsol": 14.4, "RPBE": 17.2, "r²SCAN with spin–orbit coupling": 14.5}, {"member": "(10-10), with the current at right angles to [-12-10]", "r²SCAN": 36.5, "PBEsol": 34.0, "RPBE": 38.1, "r²SCAN with spin–orbit coupling": 38.6}, {"member": "(11-20), with the current along [1-100]", "r²SCAN": 12.4, "PBEsol": 13.1, "RPBE": 15.9, "r²SCAN with spin–orbit coupling": 12.9}, {"member": "(11-20), with the current at right angles to [1-100]", "r²SCAN": 35.3, "PBEsol": 33.2, "RPBE": 37.5, "r²SCAN with spin–orbit coupling": 37.4}, {"member": "(10-11), with the current along [-12-10]", "r²SCAN": 14.3, "PBEsol": 14.7, "RPBE": 17.5, "r²SCAN with spin–orbit coupling": 14.7}, {"member": "(10-11), with the current at right angles to [-12-10]", "r²SCAN": 36.2, "PBEsol": 33.9, "RPBE": 38.1, "r²SCAN with spin–orbit coupling": 38.2}], "agreement": {"margin": 0.2, "all methods": {"on_each_member's_sign": {"agree": 8, "disagree": 0}, "on_each_pair's_order": {"agree": 25, "disagree": 0, "too_close_to_tell": 3}}, "PBEsol against r²SCAN": {"on_each_member's_sign": {"agree": 8, "disagree": 0}, "on_each_pair's_order": {"agree": 25, "disagree": 0, "too_close_to_tell": 3}, "mean_difference": -0.513, "mean_absolute_difference_as_percent_of_the_mean_size": 5.6, "mean_absolute_difference_in_changes_between_members_as_percent_of_their_mean_size": 13.0}, "RPBE against r²SCAN": {"on_each_member's_sign": {"agree": 8, "disagree": 0}, "on_each_pair's_order": {"agree": 25, "disagree": 0, "too_close_to_tell": 3}, "mean_difference": 2.84, "mean_absolute_difference_as_percent_of_the_mean_size": 13.0, "mean_absolute_difference_in_changes_between_members_as_percent_of_their_mean_size": 7.5}, "r²SCAN with spin–orbit coupling against r²SCAN": {"on_each_member's_sign": {"agree": 8, "disagree": 0}, "on_each_pair's_order": {"agree": 26, "disagree": 0, "too_close_to_tell": 2}, "mean_difference": 1.04, "mean_absolute_difference_as_percent_of_the_mean_size": 4.8, "mean_absolute_difference_in_changes_between_members_as_percent_of_their_mean_size": 7.2}}}]}